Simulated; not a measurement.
{"formula": "Cs2K3CuSb2", "space_group": "R-3m", "property": "orbital make-up of the electronic states", "method": {"name": "r²SCAN+rVV10, with Löwdin's projections of the states", "program": "our DFT code", "known_error": "In our tests on 61 crystals, our DFT code and VASP agreed within 0.05 eV on a centre and 1 point on a share nine times in ten, but another choice of orbitals often changes a share by 10 to 60% of itself, and typically moves a centre by 0.1 eV, or by 0.3 for an early metal's d and 0.7 for a metal's p."}, "notes": ["Our DFT code projects the states on free atoms' orbitals, made orthogonal by Löwdin's method, and our own script averages over energy, so counts and shares are approximate.", "A shell's centre is the mean energy of the middle 80% of its filled states, over all its element's atoms, and its marks are the means around their 10% and 90% points. Its count includes its share of the bonds, so a formally empty shell has one too.", "The shares of the highest filled and the lowest empty state are means over any states that are degenerate with them. Those within 0.3 eV can differ, since a flatter band nearby can outweigh that state.", "The empty d shell of Cs isn't projected on, so the other atoms' shares take in part of that weight.", "These states are calculated without spin–orbit coupling, which would split Cs 5p and Sb 5p.", "The remaining notes are on the crystal's structure and ground state.", "The gap in r²SCAN+rVV10 is typically 20 to 30% too narrow, by our tests.", "With spin–orbit coupling a gap in r²SCAN+rVV10 is usually too narrow, so it needn't be nearer the real one than the gap without."], "caution": "Some of these results are doubtful; see the notes after them.", "structure": {"cell": {"a": 6.11, "c": 27.984}, "sites": [["Cs", "6c", 0, 0, 0.1418], ["K", "3a", 0, 0, 0], ["K", "6c", 0, 0, 0.2858], ["Cu", "3b", 0, 0, 0.5], ["Sb", "6c", 0, 0, 0.4107]], "relaxed_in": "r²SCAN+rVV10", "starting_structure": "a calculated one from the Open Quantum Materials Database"}, "values": {"filled_shells": {"Cs 5p": {"electrons_per_atom": 6.0, "centre_eV": -9.75, "lower_mark_eV": -10.2, "upper_mark_eV": -9.2}, "K 3p": {"electrons_per_atom": 6.0, "centre_eV": -14.91, "lower_mark_eV": -15.5, "upper_mark_eV": -14.6}, "Cu 3d": {"electrons_per_atom": 9.9, "centre_eV": -1.84, "lower_mark_eV": -2.2, "upper_mark_eV": -1.3}, "Sb 5s": {"electrons_per_atom": 1.7, "centre_eV": -7.75, "lower_mark_eV": -8.1, "upper_mark_eV": -6.8}, "Sb 5p": {"electrons_per_atom": 4.7, "centre_eV": -0.77, "lower_mark_eV": -2.3, "upper_mark_eV": -0.1}}, "shares_within_0.3_eV_of_the_valence_band_top_percent": {"Sb 5p": 75, "Cu 3d": 13, "the rest": 11}, "shares_within_0.3_eV_of_the_conduction_band_bottom_percent": {"Sb 5s": 24, "Sb 5p": 4, "Cu 3d": 3, "the rest": 69}, "shares_of_the_highest_filled_state_percent": {"Sb 5p": 79, "Cu 3d": 14, "the rest": 8}, "shares_of_the_lowest_empty_state_percent": {"Sb 5s": 30, "Cu 3d": 3, "the rest": 66}}, "ground_state": {"method": "r²SCAN+rVV10", "program": "our DFT code", "energy_above_hull_meV_per_atom": 24, "magnetic_order": "none"}, "notes_on_the_results": {"notes": ["Energies are from the valence-band top, and states are counted down to −12 eV, or −17 for Cs 5p, K 3p, Sb 5s and Sb 5p. A shell may have gaps between its marks, so its centre is a mean and needn't be a level. Weight in a distant band can pull a mark far out, and the centre too.", "The highest energy at which Cs 5p holds most of the states is −9.16 eV, and the next band begins 1.00 eV above that. The highest energy at which K 3p holds most of the states is −14.56 eV, and the next band begins 4.15 eV above that.", "The rest of the states lies in shells that aren't named, such as most elements' outer s, or in no orbital, as between the atoms. At the conduction-band bottom it is so large that the named shells are a poor description. Most metals' empty p shells aren't projected on, so their neighbours' counts and shares take in part of that weight."]}, "run_times": {"this_property": ["Our DFT code, r²SCAN+rVV10 single point with density of states (8 atoms, 5×5×5 k-mesh, 11×11×11 k-mesh for the density of states): 27 s on 16 vCPUs (Intel Xeon)."]}}